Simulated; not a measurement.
{"formula": "Sc2AgZn2", "space_group": "P4/mbm", "property": "Bader charges", "method": {"name": "r²SCAN, with Bader's analysis of the density", "program": "our DFT code", "known_error": "In our tests on over 100 crystals, our DFT code's and VASP's mean charges of an element differed by 0.01 e in the median, and by about 0.3 e at most, in perchlorates, where our DFT code's match a calculation with all the electrons."}, "notes": ["A Bader charge is not an oxidation state: in a salt it's usually smaller, and in an alloy it also counts how the atoms share the space.", "Our own script averages the atoms' charges, and gives any maximum of the density on a bond between two like atoms of a non-metal or metalloid to those atoms.", "Electrons between the atoms, as in an electride, count as an atom's unless the density has a maximum there."], "values": {"mean_charges_e": {"Sc": 1.52, "Ag": -0.9, "Zn": -1.07}, "mean_basin_volumes_Å3": {"Sc": 12.2, "Ag": 25.6, "Zn": 21.3}}, "structure": {"cell": {"a": 7.049, "c": 3.724}, "sites": [["Sc", "4g", 0.1686, 0.6686, 0], ["Ag", "2b", 0, 0, 0.5], ["Zn", "4h", 0.3711, 0.8711, 0.5]], "relaxed_in": "r²SCAN", "starting_structure": "a calculated one from the Alexandria database"}, "ground_state": {"method": "r²SCAN", "program": "our DFT code", "energy_above_hull_meV_per_atom": 68, "magnetic_order": "none"}, "run_times": {"this_property": ["Our DFT code, r²SCAN single point with Bader charges (10 atoms, 450 k-points): 26 s on 4 vCPUs (AMD EPYC)."]}}